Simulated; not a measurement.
{"formula": "YRu4As12", "space_group": "Im-3", "property": "relaxed structure and formation energy", "method": {"name": "r²SCAN", "program": "dft", "known_error": "On compounds other than oxides and halides in our tests, it missed measured formation enthalpies by 0.06 eV per atom and volumes by 1.6% on average. Its competing phases and elements may have used any of our builds. Put on one zero, their energies agreed within 0.13 meV per atom in nine of ten, but about one magnetic run in fifty ended in another state."}, "notes": ["A learned potential took the relaxation's first steps, and DFT finished it. No distortion of lower symmetry was looked for, except any that an order of spins or orbitals brings, so the crystal may be unstable against one.", "The hull is built from a list of measured and predicted phases of these elements, in the same method. Most of those were relaxed by a learned potential and then loosely by DFT, which in a few left the potential's cell as it was.", "In our tests the cohesive energies of 22 transition metals missed by 0.4 eV per atom on average, and a compound carries its elements' errors in proportion.", "The states at the Fermi level are averaged over about 0.1 eV.", "The formation energy is relative to hcp Y (ferromagnetic in r²SCAN, unlike the real metal; the moments lower that metal by about 40 meV per Y atom), hcp Ru and black As (not its usual form).", "Our list of phases has no other structure of this formula, so none was compared."], "structure": {"cell": {"a": 8.52}, "sites": [["Y", "2a", 0, 0, 0], ["Ru", "8c", 0.25, 0.25, 0.25], ["As", "24g", 0, 0.1486, 0.3488]], "relaxed_in": "r²SCAN", "before_relaxation": {"source": "a calculated one from the Alexandria database", "space_group": "Im-3", "cell": {"a": 8.586}, "sites": [["Y", "2a", 0, 0, 0], ["Ru", "8c", 0.25, 0.25, 0.25], ["As", "24g", 0, 0.1494, 0.3485]]}}, "values": {"formation_energy_eV_per_atom": -0.485, "energy_above_hull_meV_per_atom": 47, "cohesive_energy_eV_per_atom": 4.23, "band_gap_eV": 0.0, "states_at_fermi_level_per_eV_per_atom": 0.39, "unenhanced_sommerfeld_coefficient_mJ_per_K2_per_mol_of_atoms": 0.92, "density_g_per_cm3": 7.48, "volume_Å3_per_atom": 18.19, "magnetic_order": "none", "dimensions_of_bonding": 3, "is_polar": false, "nearest_neighbours_Å": {"Ru–As": 2.45, "Y–As": 3.23}, "neighbours": {"Y": "12 As at 3.23 Å [distorted YAs₁₂ icosahedron]", "Ru": "6 As at 2.45 Å [RuAs₆ octahedron, angles 83 to 97°]", "As": "2 Ru at 2.45 Å, 2 As at 2.53 and 2.58 Å and 1 Y at 3.23 Å"}, "shortest_distances_of_other_pairs_Å": {"Y–Ru": 3.69}, "lowest_mixture_of_other_formulas": [{"formula": "RuAs2", "space_group": "Pnnm", "share_of_atoms": 0.706, "formation_energy_eV_per_atom": -0.451, "structure_is_from": "the Materials Project"}, {"formula": "As", "share_of_atoms": 0.176}, {"formula": "YAs", "space_group": "Fm-3m", "share_of_atoms": 0.118, "formation_energy_eV_per_atom": -1.816, "structure_is_from": "the Materials Project"}], "energy_above_that_mixture_meV_per_atom": 47}, "notes_on_the_results": {"notes": ["Through its 12 As, Y shares faces with 8 Ru. Through its 6 As, Ru shares faces with 2 Y, and corners with 6 Ru (Ru–As–Ru 121°).", "The relaxed crystal is itself among the listed phases, one built by analogy with a form of CeRu₄As₁₂.", "No moments survive from a start with parallel spins."]}, "run_times": {"relaxation_and_ground_state": ["The learned potential PET-MAD, first guess at the structure, which DFT may not use (17 atoms): 20 s on 4 vCPUs (Intel Xeon).", "r²SCAN single point, 4 runs (17 atoms): from 10 s (5×5×5 k-mesh, light settings) to 23 s (256 k-points) on 4 vCPUs (Intel Xeon), summing to 69 s.", "r²SCAN relaxation (17 atoms, 5×5×5 k-mesh, 5 steps): 10 s on 16 vCPUs (Intel Xeon).", "r²SCAN single point with band energies (17 atoms, 6×6×6 k-mesh, bands at 59 k-points): 11 s on 16 vCPUs (AMD EPYC).", "Together these used 12 vCPU-minutes."]}}